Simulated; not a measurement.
{"formula": "Li2SrCoO4", "space_group": "I-42m", "property": "orbital make-up of the electronic states", "method": {"name": "r²SCAN+U (U = 2.3 eV on Co), with Löwdin's projections of the states", "program": "our DFT code", "known_error": "In our tests on eleven compounds of Cr to Ni, VASP's U, which acts on other orbitals than our DFT code's, gave the d states 1 to 9 points more of the valence edge, in one made the lowest empty state another band's, and moved the d states' centre up by up to 0.4 eV and the anion's p down by up to 0.6 in the five where those were compared, while another choice of orbitals often changes a share by 10 to 60% of itself."}, "notes": ["Our DFT code projects the states on free atoms' orbitals, made orthogonal by Löwdin's method, and our own script averages over energy, so counts and shares are approximate.", "A shell's centre is the mean energy of the middle 80% of its filled states, over all its element's atoms, and its marks are the means around their 10% and 90% points. Its count includes its share of the bonds, so a formally empty shell has one too.", "What a shell has below the lowest energy that is counted, as in the 2s bands of N, O and F, is left out, so its count can be short.", "Energies are from the valence-band top, and states are counted down to −12 eV. A shell may have gaps between its marks, so its centre is a mean and needn't be a level. Weight in a distant band can pull a mark far out, and the centre too.", "The U lowers the filled states of the shell that it acts on and raises the empty ones, so these figures depend on its size.", "The shares of the highest filled and the lowest empty state are means over any states that are degenerate with them. Those within 0.3 eV can differ, since a flatter band nearby can outweigh that state.", "The rest of the states lies in shells that aren't named, such as most elements' outer s, or in no orbital, as between the atoms. Most metals' empty p shells aren't projected on, so their neighbours' counts and shares take in part of that weight.", "The empty d shell of Sr is projected on for the shares, and not for the counts.", "The d shell of Sr is wide enough to take in part of the neighbours' states, so its weight in the filled states can be too high.", "The remaining notes are on the crystal's structure and ground state.", "In our tests on oxides, the gap in r²SCAN with a U missed measured ones by 0.5 eV on average, and was about as often too wide as too narrow.", "r²SCAN+U can choose the wrong magnetic order, or give one to a crystal that really has none."], "values": {"filled_shells": {"Co 3d": {"electrons_per_atom": 6.7, "centre_eV": -5.04, "lower_mark_eV": -6.5, "upper_mark_eV": -1.3}, "O 2p": {"electrons_per_atom": 5.2, "centre_eV": -1.9, "lower_mark_eV": -3.8, "upper_mark_eV": -0.4}}, "shares_within_0.3_eV_of_the_valence_band_top_percent": {"O 2p": 83, "Co 3d": 14, "Sr 4d": 1, "the rest": 2}, "shares_within_0.3_eV_of_the_conduction_band_bottom_percent": {"Co 3d": 73, "O 2p": 22, "Sr 4d": 2, "the rest": 3}, "shares_of_the_highest_filled_state_percent": {"O 2p": 84, "Co 3d": 13, "Sr 4d": 1, "the rest": 2}, "shares_of_the_lowest_empty_state_percent": {"Co 3d": 78, "O 2p": 15, "Sr 4d": 2, "the rest": 6}, "other_spins_edge_below_the_valence_band_top_eV": 0.13, "other_spins_edge_above_the_conduction_band_bottom_eV": 3.36, "top_and_bottom_have_opposite_spins": true}, "structure": {"cell": {"a": 5.287, "c": 6.725}, "sites": [["Li", "4d", 0, 0.5, 0.25], ["Sr", "2a", 0, 0, 0], ["Co", "2b", 0, 0, 0.5], ["O", "8i", 0.1958, 0.1958, 0.3442]], "relaxed_in": "r²SCAN+U (U = 2.3 eV on Co)", "starting_structure": "a calculated one from the Alexandria database"}, "ground_state": {"method": "r²SCAN+U", "program": "our DFT code", "energy_above_hull_meV_per_atom": 38, "magnetic_order": "ferromagnetic"}, "run_times": {"this_property": ["Our DFT code, r²SCAN+U single point with density of states, 2 runs (8 atoms, 7×7×7 k-mesh, 15×15×15 k-mesh for the density of states, spin-polarised): 37 to 43 s each on 16 vCPUs (Intel Xeon).", "Of these, the runs added for the analysis of the shells (methods run: r²SCAN+U) used 11 vCPU-minutes.", "Of these, the runs added for the analysis of the band edges (methods run: r²SCAN+U) used 9.9 vCPU-minutes.", "A calculation may also rest on runs that weren't added for it."]}}